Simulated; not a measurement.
{"subject": "A step of wet etching: the Si–Si bond of SiH(SiH₃)₂–SiH₃, attacked in water by H₂O₂, as an oxidant, with 3 further water molecules", "context": "The cluster is a free molecule that stands for one site of silicon, with no lattice to hold it. The etchant is met in peroxide baths. Clusters and etchants are crossed systematically, so this needn't be a workable etch, and one step's rate isn't a film's etch rate.", "cluster_smiles": "[SiH3][SiH:1]([SiH3])[SiH3:2]", "etchant_smiles": "[OH:3][OH:4]", "numbered_atoms": "1 is the centre, 2 leaves it, and 3 or an atom like it attacks, and parts from 4. Protons on N, O, S and halogens are free to move, so the names are of the starting forms.", "total_charge": 0, "method": {"search": "A learned potential (OrbMol-v2), with a correction for the solvent that we fitted to DFT, searched at random for the complexes, intermediates and saddles, with protons passing directly or by way of the other molecules. It kept only paths on which the named etchant breaks the named bond, though a water may bind the centre too, and which leave the cluster's other bonds whole. So an attack by another of the molecules, on another bond or on a capping group may be faster. Most of that search ran on a quicker network that we taught to copy the potential, which then refined the lowest. All structures are closed shells, so no path by way of radicals, or of the solid's own electrons and holes, was searched.", "structures_and_vibrations": "B3LYP-D4 in PySCF, in a C-PCM continuum of water with SMD's radii (but at least 2 Å for metals), then converged the lowest candidates, followed each saddle downhill to both its ends by relaxations in short steps, and gave the vibrations, by differences of its forces. Its basis is def2-SVP on H to F, and def2-TZVP on heavier atoms without the main groups' f functions, with diffuse functions on N, chalcogens and halogens. Every structure, vibration and energy here is from DFT or beyond. ", "energies": "Final energies are single points by PySCF, in the def2-TZVPD basis with density fitting, in SMD's continuum of water at 25 °C, with SMD18's radii for Br and I and at least 2 Å for each metal. Elements past Kr have def2's scalar-relativistic core potentials, and there is no other relativity, no spin–orbit coupling and no counterpoise correction. The second continuum is C-PCM, with 1.2 times the van der Waals radii (1.32 Å for H, and at least 2.4 Å for metals) and no surface tensions. The values in a vacuum are on the same structures. There most ions with two or more negative charges don't bind their last electrons, which only the basis holds in. CCSD(T) is a composite estimate of its basis limit in a vacuum, with ωB97M-V's solvation energy added: Hartree–Fock in quadruple zeta, MP2's correlation extrapolated from triple and quadruple zeta (both by PySCF), and Psi4's DLPNO-CCSD(T) less its local MP2 in triple zeta, with its normal cut-offs, but for a tight one on pairs and looser ones on triples. The bases are jun-cc-pV(n+d)Z for H, B to F and Al to Cl, cc-pwCVnZ for the d block, and aug-cc-pwCVnZ less its highest diffuse shell for the heavier p block, with core potentials from Cu on. The d block's outer cores and the heavier p block's d shells are correlated, and other cores are frozen. On 14 small reactions of ours, the local approximation was 0.014 eV (0.6% of their mean size) from canonical CCSD(T) on average, and at most 0.04 eV (3%), and bound every complex a little too weakly.", "charges_and_bond_orders": "Charges, Wiberg's bond orders (both in intrinsic atomic orbitals) and frontier levels are ωB97M-V's in SMD. Atoms are numbered by their lines in that point's own structure, and angles are in degrees.", "free_energies": "A free energy adds to each method's energy the zero-point and thermal terms of a rigid rotor and harmonic oscillator, with Grimme's free-rotor entropy for soft modes, at 1 mol/L. Each state is the lowest arrangement that was found for it, with no symmetry number or entropy of conformers, so values are for one bond. Changes of conformer and of hydrogen bonds, the moves of protons away from an intermediate's centre or within the reactants' and products' complexes, and a metal's uptake of water are all taken to be fast.", "barriers_and_rates": "The barrier is the largest rise in free energy along the path, from the separate reactants, their complex, or any intermediate that is reached before that rise's top. B3LYP-D4, with estimated thermal terms, judges which minima off the path are so reached. But where such a minimum seemed deep enough to raise the barrier, and its way in lay within about 30 kJ/mol of that top, ωB97M-V at 25 °C settles it for all methods. Every method's barrier is along the path that is lowest by ωB97M-V, which needn't be its own lowest. Rates are Eyring's, with no tunnelling or recrossing. The continuum is that of pure water at 25 °C at every temperature, which is a rough stand-in for a hot or concentrated bath, and its own entropy is counted in the energy. Bringing molecules together costs a gas's entropy here, so a barrier from the separate reactants probably grows too fast with temperature, by roughly 15 kJ/mol in 100 K, and these rates give no reliable activation energy."}, "known_errors": "These calculations missed their check against measurements, in every method. On 31 measured rates of molecules in water, ωB97M-V's barriers are 13 kJ/mol (17%) off on average, which is over a hundredfold in rate. It orders 49 of 53 clearly different pairs of molecules' rates rightly, but its differences are about as far off as the measured ones are large. Against 19 etch rates of Si, Ge and their compounds, each taken as one site's barrier, it's 27 kJ/mol (30%) off, and orders only 16 of 21 clear pairs rightly, so it doesn't predict selectivities. Its 22 activation energies are 30 kJ/mol (51%) too low on average. No molecule tested an oxidation, fluoride's attack on Si, or any bond of Si or Ge but Si–O, and nothing tested HfO₂, ZrO₂, a low-k film or any III–V compound but AlN. For Si–Si and Si–H bonds, ωB97M-V's barriers are 4 kJ/mol (5%) off on average against five etch rates of silicon, in baths with no oxidant. In our oxidations by peroxides, ωB97M-V is on average 14 kJ/mol (about 12% of the barrier) above CCSD(T) at 100 highest saddles whose O–O is over 1.7 Å, by up to 49, but on average level with it at 292 shorter ones. So a barrier with a long O–O is probably too high, and its choice between two mechanisms with unlike O–O lengths is unreliable. The products' complex is the lowest oxidised form that was found, which may lie further steps beyond the last saddle. In our own tests, three new searches in place of the one, with an earlier and less thorough way of following them up, moved 102 barriers by 4 kJ/mol (6%) on average, 13 of them by over 10, and by at most 26. Converging and vibrating the structures again in a triple-zeta basis on every atom moved 21 smaller cases' barriers by 1.2 kJ/mol (1.4%) on average, and by at most 4. The forces leave out the grid's response. Adding it, on a finer grid, moved 34 structures' free energies by 0.3 kJ/mol on average (0.4% of a typical barrier), and by at most 3.", "separate_reactants": {"about": "The zero of every level is the cluster alone at 1 mol/L, and the etchant together with its waters at 1 mol/L, each in the continuum.", "cluster": {"centre": "Si2", "centre's_charge": -0.0, "centre's_neighbours": [{"atoms": "Si2–Si4", "group": "SiH₃, which leaves", "length_ang": 2.346, "bond_order": 1.0, "charge": 0.41}, {"atoms": "Si2–Si1", "group": "SiH₃", "length_ang": 2.346, "bond_order": 1.0, "charge": 0.41, "angle_from_the_leaving_atom": 110}, {"atoms": "Si2–Si3", "group": "SiH₃", "length_ang": 2.346, "bond_order": 1.0, "charge": 0.41, "angle_from_the_leaving_atom": 110}, {"atoms": "Si2–H8", "group": "H", "length_ang": 1.491, "bond_order": 0.96, "charge": -0.09, "angle_from_the_leaving_atom": 109}], "highest_filled_eV": -9.767, "lowest_empty_eV": 1.078}, "etchant_with_its_waters": {"molecules": "H₂O₂ + 3 H₂O", "highest_filled_eV": -10.452}}, "mechanism": "oxidation in several steps", "lowest_path_found": [{"point": "the reactants' complex", "molecules": "Si₄H₁₀ + H₂O₂ + 3 H₂O", "free_energy_at_25_C_kJ_per_mol": {"ωB97M-V": 27.0, "PBE0-D3(BJ)": 30.1, "r²SCAN-D4": 28.3, "LC-ωPBE-D3(BJ)": 29.6, "CCSD(T)": 31.7, "ωB97M-V in C-PCM": 31.8}, "energy_without_thermal_terms_by_ωB97M-V_kJ_per_mol": -22.7, "centre": "Si2", "centre's_charge": -0.0, "centre's_neighbours": [{"atoms": "Si2–Si4", "group": "SiH₃, which leaves", "length_ang": 2.35, "bond_order": 0.99, "charge": 0.42}, {"atoms": "Si2–Si1", "group": "SiH₃", "length_ang": 2.345, "bond_order": 1.0, "charge": 0.41, "angle_from_the_leaving_atom": 110}, {"atoms": "Si2–Si3", "group": "SiH₃", "length_ang": 2.349, "bond_order": 1.0, "charge": 0.42, "angle_from_the_leaving_atom": 113}, {"atoms": "Si2–H13", "group": "H", "length_ang": 1.493, "bond_order": 0.95, "charge": -0.1, "angle_from_the_leaving_atom": 108}]}, {"point": "saddle 1", "what": "Between the two ends of its descents, Si4–O5 forms, H20 moves from O7 to O8 and H23 moves from O5 to O7.", "unstable_mode_per_cm": "359i", "that_mode_mostly_changes": ["O7–H20", "O8–H20"], "free_energy_at_25_C_kJ_per_mol": {"ωB97M-V": 101.4, "PBE0-D3(BJ)": 93.1, "r²SCAN-D4": 82.0, "LC-ωPBE-D3(BJ)": 101.6, "CCSD(T)": 117.1, "ωB97M-V in C-PCM": 110.1}, "energy_without_thermal_terms_by_ωB97M-V_kJ_per_mol": 51.5, "note": "By ωB97M-V, with the thermal terms, it lies under a neighbouring minimum, and so is no barrier from that side.", "centre": "Si2", "centre's_charge": -0.03, "centre's_neighbours": [{"atoms": "Si2–Si4", "group": "SiH₃(O), which leaves", "length_ang": 2.359, "bond_order": 0.94, "charge": 0.5}, {"atoms": "Si2–Si1", "group": "SiH₃", "length_ang": 2.344, "bond_order": 1.0, "charge": 0.41, "angle_from_the_leaving_atom": 109}, {"atoms": "Si2–Si3", "group": "SiH₃", "length_ang": 2.344, "bond_order": 1.0, "charge": 0.4, "angle_from_the_leaving_atom": 108}, {"atoms": "Si2–H13", "group": "H", "length_ang": 1.491, "bond_order": 0.95, "charge": -0.11, "angle_from_the_leaving_atom": 117}], "other_changing_bonds": [{"atoms": "Si4–O5", "length_ang": 2.089, "bond_order": 0.25}, {"atoms": "O5–H23", "length_ang": 1.544, "bond_order": 0.19}, {"atoms": "O7–H20", "length_ang": 1.292, "bond_order": 0.35}, {"atoms": "O7–H23", "length_ang": 1.029, "bond_order": 0.66}, {"atoms": "O8–H20", "length_ang": 1.142, "bond_order": 0.49}]}, {"point": "intermediate 1", "what": "an intermediate with the bond whole", "molecules": "Si₄H₁₁O₂⁻ + H₃O⁺ + 2 H₂O", "free_energy_at_25_C_kJ_per_mol": {"ωB97M-V": 103.6, "PBE0-D3(BJ)": 95.8, "r²SCAN-D4": 85.3, "LC-ωPBE-D3(BJ)": 104.6, "CCSD(T)": 119.2, "ωB97M-V in C-PCM": 113.5}, "energy_without_thermal_terms_by_ωB97M-V_kJ_per_mol": 49.5, "centre": "Si2", "centre's_charge": -0.03, "centre's_neighbours": [{"atoms": "Si2–Si4", "group": "SiH₃(O), which leaves", "length_ang": 2.363, "bond_order": 0.93, "charge": 0.52}, {"atoms": "Si2–Si1", "group": "SiH₃", "length_ang": 2.344, "bond_order": 1.0, "charge": 0.4, "angle_from_the_leaving_atom": 108}, {"atoms": "Si2–Si3", "group": "SiH₃", "length_ang": 2.344, "bond_order": 1.0, "charge": 0.4, "angle_from_the_leaving_atom": 109}, {"atoms": "Si2–H13", "group": "H", "length_ang": 1.491, "bond_order": 0.95, "charge": -0.11, "angle_from_the_leaving_atom": 118}]}, {"point": "saddle 2", "what": "Between the two ends of its descents, Si2–O5 forms, Si2–Si4 breaks, O5–O6 breaks and H26 moves from O9 to O6.", "unstable_mode_per_cm": "510i", "that_mode_mostly_changes": ["O5–O6", "Si2–O5", "O6–H26"], "free_energy_at_25_C_kJ_per_mol": {"ωB97M-V": 132.2, "PBE0-D3(BJ)": 118.8, "r²SCAN-D4": 86.1, "LC-ωPBE-D3(BJ)": 152.5, "CCSD(T)": 137.5, "ωB97M-V in C-PCM": 139.4}, "energy_without_thermal_terms_by_ωB97M-V_kJ_per_mol": 79.0, "centre": "Si2", "centre's_charge": -0.01, "centre's_neighbours": [{"atoms": "Si2–Si4", "group": "SiH₃(O), which leaves", "length_ang": 2.452, "bond_order": 0.73, "charge": 0.64}, {"atoms": "Si2–Si1", "group": "SiH₃", "length_ang": 2.341, "bond_order": 0.99, "charge": 0.4, "angle_from_the_leaving_atom": 125}, {"atoms": "Si2–Si3", "group": "SiH₃", "length_ang": 2.347, "bond_order": 1.0, "charge": 0.39, "angle_from_the_leaving_atom": 106}, {"atoms": "Si2–O5", "group": "O(O)(Si)", "length_ang": 2.576, "bond_order": 0.15, "charge": -0.56, "hydrogen_bonds_accepted": 1, "angle_from_the_leaving_atom": 43}, {"atoms": "Si2–H13", "group": "H", "length_ang": 1.498, "bond_order": 0.94, "charge": -0.11, "angle_from_the_leaving_atom": 103}], "other_changing_bonds": [{"atoms": "Si4–O5", "length_ang": 1.827, "bond_order": 0.44}, {"atoms": "O5–O6", "length_ang": 1.623, "bond_order": 0.8}, {"atoms": "O6–H26", "length_ang": 1.422, "bond_order": 0.25}, {"atoms": "O9–H26", "length_ang": 1.068, "bond_order": 0.58}]}, {"point": "the products' complex", "molecules": "Si₄H₁₀O + 4 H₂O", "free_energy_at_25_C_kJ_per_mol": {"ωB97M-V": -451.0, "PBE0-D3(BJ)": -426.0, "r²SCAN-D4": -438.8, "LC-ωPBE-D3(BJ)": -439.9, "CCSD(T)": -453.4, "ωB97M-V in C-PCM": -448.1}, "energy_without_thermal_terms_by_ωB97M-V_kJ_per_mol": -508.8, "centre": "Si2", "centre's_charge": 0.65, "centre's_neighbours": [{"atoms": "Si2–Si4", "group": "SiH₃(O), which leaves", "length_ang": 3.102, "bond_order": 0, "charge": 1.01}, {"atoms": "Si2–Si1", "group": "SiH₃", "length_ang": 2.353, "bond_order": 0.96, "charge": 0.36}, {"atoms": "Si2–Si3", "group": "SiH₃", "length_ang": 2.351, "bond_order": 0.98, "charge": 0.38}, {"atoms": "Si2–O5", "group": "O(Si)", "length_ang": 1.674, "bond_order": 0.7, "charge": -1.0, "hydrogen_bonds_accepted": 1}, {"atoms": "Si2–H13", "group": "H", "length_ang": 1.491, "bond_order": 0.92, "charge": -0.14}]}], "barrier": {"at_25_C_kJ_per_mol": {"ωB97M-V": 132.2, "PBE0-D3(BJ)": 118.8, "r²SCAN-D4": 86.1, "LC-ωPBE-D3(BJ)": 152.5, "CCSD(T)": 137.5, "ωB97M-V in C-PCM": 139.4}, "range_over_the_methods_kJ_per_mol": 66.4, "that_range_as_percent_of_ωB97M-V's_barrier": 50, "by_ωB97M-V_it_runs": "from the separate reactants to saddle 2", "its_parts_by_ωB97M-V_kJ_per_mol": {"energy_in_a_vacuum": 72.1, "the_continuum": 6.8, "zero_point_energy": -2.0, "thermal_enthalpy": -2.8, "minus_T_times_entropy": 58.1}, "the_same_rise_by_the_structures'_B3LYP-D4_kJ_per_mol": 130.1}, "rates": [{"celsius": 25, "barrier_by_ωB97M-V_kJ_per_mol": 132.2, "log10_of_the_rate_per_second_with_1_mol_per_L_of_etchant": {"ωB97M-V": -10.4, "PBE0-D3(BJ)": -8.0, "r²SCAN-D4": -2.3, "LC-ωPBE-D3(BJ)": -13.9, "CCSD(T)": -11.3, "ωB97M-V in C-PCM": -11.6}, "log10_of_the_dilute_rate_constant_from_the_separate_reactants_by_ωB97M-V_L_per_mol_s": -10.4}, {"celsius": 80, "barrier_by_ωB97M-V_kJ_per_mol": 143.4, "log10_of_the_rate_per_second_with_1_mol_per_L_of_etchant": {"ωB97M-V": -8.3, "PBE0-D3(BJ)": -6.4, "r²SCAN-D4": -1.5, "LC-ωPBE-D3(BJ)": -11.3, "CCSD(T)": -9.1, "ωB97M-V in C-PCM": -9.4}}], "net_reaction": {"about": "That bond's reaction with the neutral reagent, between separate molecules in the continuum with no explicit water, each at 1 mol/L but for water, which is pure. The path's own products may differ from these, as by taking up water. Against eight measured equilibria, ωB97M-V's net reactions are 28 kJ/mol (109%) too favourable for the four in which HF replaces a borate's OH, and 6 (47%) off on average for the rest.", "smiles": "OO + [SiH3][SiH]([SiH3])[SiH3] >> O + [SiH3]O[SiH]([SiH3])[SiH3]", "free_energy_at_25_C_kJ_per_mol": {"ωB97M-V": -477.9, "PBE0-D3(BJ)": -451.6, "r²SCAN-D4": -464.6, "LC-ωPBE-D3(BJ)": -467.2, "CCSD(T)": -485.8, "ωB97M-V in C-PCM": -480.0}, "energy_without_thermal_terms_by_ωB97M-V_kJ_per_mol": -492.1}, "other_saddles_or_held_points": {"about": "These are the structures' own B3LYP-D4 energies, with no thermal terms, above the reactants' complex. None is on the paths above.", "list": [{"between": ["the reactants' complex", "the products' complex"], "is_a_saddle": true, "energy_kJ_per_mol": 89.0, "changing_bonds_ang": ["Si–Si 2.45", "Si–O 2.57", "Si–O 1.83", "O–O 1.62", "O–H 1.43", "O–H 1.45", "O–H 1.06", "O–H 1.06"]}, {"between": ["the products' complex", "an adduct"], "is_a_saddle": true, "energy_kJ_per_mol": 100.0, "changing_bonds_ang": ["Si–Si 2.40", "Si–O 1.88", "Si–O 2.66", "O–O 1.57"]}]}, "starts_in_the_search": 7675, "series": ["Si–SiH₃, with H or SiH₃ on the centre, in which what changes is the number of SiH₃ groups on the centre", "SiH–SiH₃, with SiH₃ or GeH₃ on the centre, in which what changes is the number of GeH₃ groups on the centre", "MH with three M′H₃ groups, one of which leaves, in which what changes is the elements M and M′", "SiH–SiH₃, with SiH₃ or OSiH₃ on the centre, in which what changes is the number of OSiH₃ groups on the centre", "SiH(SiH₃)₂–SiH₃ with each etchant"], "structures_ang": {"the separate cluster": ["Si -0.854 -2.035 -0.219", "Si -0.554 0.232 0.304", "Si -0.176 1.452 -1.663", "Si 1.281 0.477 1.745", "H 0.366 -2.557 -0.890", "H -1.093 -2.835 1.012", "H -2.010 -2.222 -1.136", "H -1.780 0.748 0.977", "H 1.048 0.942 -2.337", "H 0.017 2.896 -1.365", "H -1.322 1.314 -2.602", "H 1.491 1.907 2.096", "H 1.077 -0.292 3.001", "H 2.510 -0.028 1.078"], "the reactants' complex": ["Si 2.084 -0.984 -0.479", "Si 1.650 -0.470 1.768", "Si 1.540 1.859 2.054", "Si -0.287 -1.584 2.497", "O -2.677 0.436 0.425", "O -1.339 0.885 0.728", "O -2.122 -1.529 -1.335", "O -0.824 2.201 -1.566", "O -0.925 0.033 -3.303", "H 2.178 -2.456 -0.674", "H 0.997 -0.468 -1.347", "H 3.367 -0.375 -0.924", "H 2.804 -0.969 2.573", "H 2.906 2.399 2.292", "H 0.993 2.524 0.845", "H 0.691 2.222 3.220", "H -1.064 -2.124 1.354", "H 0.110 -2.740 3.350", "H -1.163 -0.704 3.310", "H -2.511 -0.335 -0.188", "H -1.106 1.421 -0.081", "H -1.435 -2.098 -0.953", "H -1.674 -1.043 -2.066", "H -0.812 1.480 -2.237", "H 0.076 2.562 -1.566", "H -1.412 0.141 -4.135", "H -0.045 -0.283 -3.563"], "saddle 1": ["Si 2.358 -1.674 -2.094", "Si 0.605 -0.434 -1.152", "Si -0.815 0.261 -2.883", "Si 1.503 1.499 -0.142", "O 0.109 1.106 1.363", "O 0.134 2.138 2.388", "O -2.402 0.695 1.039", "O -2.321 -1.497 2.078", "O 0.135 -1.188 2.710", "H 3.054 -0.876 -3.139", "H 3.366 -2.057 -1.068", "H 1.865 -2.926 -2.732", "H -0.191 -1.342 -0.277", "H -0.140 1.279 -3.733", "H -1.240 -0.860 -3.766", "H -2.047 0.883 -2.318", "H 2.529 1.371 0.931", "H 2.471 1.760 -1.312", "H 0.793 2.813 -0.210", "H -2.434 -0.497 1.538", "H -0.041 2.951 1.878", "H -2.646 0.682 0.100", "H -1.400 0.924 1.087", "H -2.409 -2.216 1.428", "H -1.336 -1.484 2.388", "H 0.272 -1.008 3.653", "H 0.226 -0.303 2.245"], "intermediate 1": ["Si 2.174 -1.530 -1.267", "Si 0.292 -0.132 -1.257", "Si -0.293 0.307 -3.484", "Si 0.916 1.898 -0.221", "O -0.072 1.153 1.404", "O 0.045 2.040 2.553", "O -2.629 0.541 1.372", "O -2.097 -1.803 2.034", "O 0.288 -1.223 2.472", "H 3.369 -0.790 -1.754", "H 2.466 -2.011 0.113", "H 1.998 -2.729 -2.133", "H -0.818 -0.911 -0.635", "H 0.871 0.851 -4.234", "H -0.747 -0.926 -4.185", "H -1.394 1.306 -3.573", "H 1.690 2.359 -1.478", "H -0.035 3.045 -0.172", "H 2.082 1.973 0.713", "H -1.058 -1.668 2.217", "H 1.008 2.067 2.703", "H -2.985 0.631 0.474", "H -1.673 0.865 1.325", "H -2.418 -0.841 1.706", "H -2.190 -2.419 1.286", "H 0.264 -0.311 2.039", "H 0.947 -1.739 1.982"], "saddle 2": ["Si -1.021 0.337 2.163", "Si -0.633 -1.725 1.125", "Si -2.585 -2.384 -0.001", "Si 1.218 -2.187 -0.415", "O 1.207 -0.390 -0.086", "O 2.388 0.486 -0.773", "O -0.683 0.791 -1.736", "O -0.308 3.283 -0.870", "O 1.869 2.709 0.216", "H -1.410 1.369 1.167", "H 0.201 0.817 2.864", "H -2.112 0.268 3.178", "H -0.417 -2.728 2.216", "H -2.360 -3.631 -0.784", "H -3.023 -1.326 -0.949", "H -3.715 -2.642 0.936", "H 2.652 -2.352 -0.011", "H 1.061 -2.071 -1.898", "H 0.820 -3.671 -0.297", "H -0.537 2.386 -1.249", "H 3.164 0.110 -0.319", "H -0.399 0.626 -2.647", "H -0.019 0.328 -1.169", "H 2.550 3.358 -0.035", "H -0.992 3.467 -0.206", "H 2.134 1.764 -0.204", "H 0.950 3.007 -0.218"], "the products' complex": ["Si 1.289 -1.883 -1.735", "Si 0.027 0.074 -2.075", "Si -2.271 -0.376 -2.276", "Si 1.452 2.227 -0.355", "O 0.276 1.152 -0.819", "O -1.751 0.946 1.226", "O 0.144 1.310 3.217", "O 1.327 -0.919 2.116", "O -1.228 -1.754 1.528", "H 1.292 -2.678 -2.993", "H 2.693 -1.547 -1.377", "H 0.704 -2.715 -0.652", "H 0.501 0.726 -3.330", "H -3.059 0.885 -2.290", "H -2.487 -1.096 -3.560", "H -2.752 -1.235 -1.164", "H 2.615 1.496 0.199", "H 1.880 3.020 -1.533", "H 0.863 3.109 0.675", "H 1.798 -1.425 2.795", "H -1.145 1.142 0.488", "H -0.584 1.301 2.548", "H 0.586 2.164 3.098", "H -0.273 -1.577 1.713", "H 1.026 -0.094 2.569", "H -1.237 -2.217 0.676", "H -1.687 -0.036 1.312"]}, "run_times": ["search by a learned potential (OrbMol-v2) plus a model of solvation (27 atoms): 798 s on 32 vCPUs (AMD EPYC).", "convergence of saddles, with the descents to their ends, by B3LYP-D4 in C-PCM water, in PySCF, 5 runs (27 atoms): 595 to 1,763 s each on 8 vCPUs (AMD EPYC, Intel Xeon).", "relaxation of the lowest candidates by B3LYP-D4 in C-PCM water, in PySCF, 3 runs (27 atoms): 276 to 542 s each on 8 vCPUs (AMD EPYC).", "vibrations by B3LYP-D4 in C-PCM water, in PySCF, 7 runs (14 to 27 atoms): 98 to 1,267 s each on 16 vCPUs (AMD EPYC, Intel Xeon).", "search by a learned potential (OrbMol-v2) plus a model of solvation, 3 runs (13 to 15 atoms): 27 to 149 s each on 16 vCPUs (AMD EPYC).", "relaxation of the lowest candidates by B3LYP-D4 in C-PCM water, in PySCF, 5 runs (3 to 15 atoms): 17 to 197 s each on 4 vCPUs (AMD EPYC).", "vibrations by B3LYP-D4 in C-PCM water, in PySCF, 3 runs (3 to 13 atoms): 7 to 184 s each on 4 vCPUs (AMD EPYC, Intel Xeon).", "search by a learned potential (OrbMol-v2) plus a model of solvation, 2 runs (3 to 4 atoms): 10 to 60 s each on 4 vCPUs (AMD EPYC).", "def2-TZVPD single points in PySCF, in four functionals in SMD water, and in ωB97M-V also in C-PCM and a vacuum, 10 runs (3 to 27 atoms): 18 to 1,014 s each on 4 vCPUs (AMD EPYC, Intel Xeon)."]}